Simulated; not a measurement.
{"film": "Ir", "face": "Ir(100)", "precursor": "Ir(C2H4)2(acac)", "co_reactants": ["O3"], "abbreviations": {"Hacac": "acetylacetone (enol), C5H8O2", "acac": "acetylacetonate, C5H7O2"}, "about": "A calculated cycle of thermal atomic layer deposition (ALD), in growth on one face of the film itself, so it says nothing of nucleation on another material. Its values are calculated, and use a measurement only where they say so. The precursor and the process may never have been tried, and volatility wasn't calculated. * marks an adsorbed species, (g) a gas and (s) a solid. Formulas show which atoms are joined, and no multiple bonds.", "caveat": "In rev-vdW-DF2's tests of this slab with Cl, CO and an adatom, a finer k-mesh than the energies' moved an energy of adsorption by up to 0.009 eV (0.5%), a wider cell (where the site was the same) by 0.02 eV (0.9%), and more held layers by 0.06 eV (3.3%), where the percentages are of those energies' mean size. This face is as it was cut. A real clean Ir(100) takes on a denser, nearly hexagonal top layer, which many adsorbates undo, and which wasn't calculated.", "series": ["Thermal ALD on Ir(100) with O3, in which the metal's precursor changes", "Thermal ALD on Ir(100) from Ir(C2H4)2(acac), in which the co-reactant changes", "Thermal ALD from Ir(C2H4)2(acac) and O3, in which the film or its face changes"], "conditions": "Ir(C2H4)2(acac) at 10 Pa for 2 s, then O3 at 100 Pa for 10 s, each followed by 5 s in vacuum.", "method": {"slab": "The slab was cut from the crystal at rev-vdW-DF2's lattice (a = 3.859 Å), and is 7.7 Å thick, with its lowest 60% of atoms held. In rev-vdW-DF2 its surface energy is 22% above that of the lowest face that was tried, (111).", "dft": "Plane-wave PAW DFT in our DFT code. Each adsorbed fragment and each step was calculated alone on a slab about 11 to 14 Å wide. Learned potentials proposed poses and paths, and rev-vdW-DF2 gave the structures and the adsorbates' harmonic vibrations. r²SCAN+rVV10, optB88-vdW and RPBE are single points on those. optB88-vdW is close kin to rev-vdW-DF2, so their agreement shows little. RPBE has no dispersion, and can leave a molecule unbound on those structures, which acts as a false barrier to its landing, so its kinetics means little for bulky precursors.", "network": "The steps were listed by rule: the loss of each ligand, the scissions of small fragments, chosen transfers of H and of ligands, and the ways to volatile products. A step outside that list may be faster. A metal complex or silane that any of our cycles doses is taken only in the pose in which it lands, even where a step makes it on the face. Some have a form that is lower by 0.2 to about 2 eV, so such a step can be far too slow. A larger ligand breaks down only by the one or two routes that a rough search with the learned potential PET-MAD found easiest, and takes H in one order. That choice matters: for one Ru precursor, adding other cycles' carbon fragments cut the growth 7 to 600 times, and the precursor's own deposition thousands of times.", "rates": "Harmonic transition-state theory, on the adsorbates' own modes less a saddle's lowest, with those under 50 cm⁻¹ raised to that, and ideal gases with their full entropy. There's no tunnelling, and equivalent paths count once. Diffusion and a molecule's landing in its adsorbed state are assumed to have no barrier. An atom joins or leaves a solid, with no barrier, as a bare adatom. On a flat face a lone one usually lies well above the solid, so the last ligand may leave more easily at a real step or island. A metal atom can also do so with one of the face's O, as at a kink, and in a further run with one halogen. Either can give etching, which may or may not be real. Where DFT's layers of a compound film's own elements, or of Al or Zn, gather into islands, atoms also pass straight between those and the solids, which can speed etching as well as growth, though a step's values are a lone adatom's. Other atoms first have to leave theirs.", "simulation": "Our own mean-field rate equations, with 15 sites a nm² and nothing fitted to measurements, ran from the clean face for up to 100 cycles. Residues can go on building up for thousands, so even a growth that isn't marked as still changing may later fall, or stop. By-products never return, one with a metal, Si or B but no C or H leaves no faster than its vapour pressure in that functional allows (where it isn't also a reactant, and the calculated solids and 100 Pa of O2 can make it up; RPBE's is often many powers of ten above the others', and can give false etching), and the face keeps its structure. In a cycle, residues stay on top and block the face, and a solid that their chemical potentials favour is only noted. The precursor was also run by itself, on the steps that all its cycles on this face share, and once more with its metal's carbides, nitrides, oxides and phosphides free to grow and one atomic layer of the film within reach. Any carbon of its own can also become graphite, with no barrier, in a third such run, and in no other. In those three its own O, and its N except on a nitride, are crowded as its other fragments are. No other solid has a surface of its own, so the model can miss the growth of an oxide that ends a real window. The cycles ended sooner only where they repeated exactly, or were very slow to integrate. Any others are marked as still changing if their deposit varied by over 5% plus 0.005 atoms a nm² in the last 30, unless they swing. A swing's mean can depend on the time steps. Bare foreign adatoms that are under 1e-20 a site name no solid, unless the face also holds islands of them, or bare carbon chains.", "crowding": "A fragment's binding weakens as in DFT's layers of it, or of one with the same two or more atoms other than H, and steeply beyond the densest, which a small cell can make too sharp for a large ligand. Any other, and NH3, is raised by the layer's spreading pressure times its van der Waals footprint, and if it's volatile by at most its binding. Any attraction in DFT's layers is left out, unless single atoms gather into islands. A gas with a calculated vapour pressure counts as volatile above 1e-4 Pa, a sharp switch that can itself start or stop the growth. Only this cycle's own layers lend their curves, so another cycle on this face may crowd the same fragment differently. A molecule that may lie on top of the layer takes almost no room, so one that evaporates slowly can pile up past a layer. A metal complex's saddle is raised as its reactants are, and any other by the mean of its two sides. There are no hydrogen bonds between unlike species, so NH3 and H2O are hindered too much. In 5678 of our rev-vdW-DF2 calculations of a fragment or a saddle in a layer of another, made after this rule was chosen, the mean rise was 0.52 eV, and 0.80 eV by this rule, whose mean error was 0.50 eV (77% of the rises' mean size). 40% of those layers were of O, CO, Cl or F, and 75% on pure metals. A full layer can jam, since a step's products need their whole size in it, which can give a false lack of growth. Growth can be very sensitive to those sizes: making one residue 7% smaller cut one cycle's a hundredfold, and giving fragments that differ only in H their own sizes, in place of one, moved some onsets by over 200 K, in several functionals alike. The model also assumes that H crowds only H, that bare metal atoms crowd only each other, that a co-reactant's own O, N, halogen, Si, B, Al or Zn species crowd only each other (but for O beside a halide or oxide precursor), and that all the rest crowd each other. In DFT's layers those groups do crowd each other. The assumption stands in for a real layer's defects and for reactions on top of it, so the groups' amounts can add up to more than a real face holds. One further run has a single group. Where a layer was calculated in two cells, and its lone fragment binds more strongly in the wider one than in the narrower, that gain is left out, as is any smaller repulsion."}, "checks_against_measurements": ["This model missed our pass mark against published processes (70% of each outcome right, and temperatures within 50 K, better than guessing their median and 75% in order). So did an earlier version, whose cases guided its changes. It ran at its own doses, on flat faces, and is fitted to no case, but wasn't built blind to any. Growth counted, self-limited or not, at any temperature that the paper tried, unless one foreign solid stayed favoured. The figures are rev-vdW-DF2's. Its new cases are too few for a pass. Of 6 processes that grew the metal, it grew it in 3, but all of those are just old cases with one more dose. In 6 that grew an oxide or a nitride, it grew no metal, but nothing else either. For 7 precursors, its temperatures of decomposition were a mean 219 K from the published ones (42% of the absolute temperature; +162 K with its sign), or 120 K (23%; +40 K) if their carbon can become graphite, against 85 K for guessing their median. Many of the published ones are only upper bounds, and one is disputed. On the old cases, which are no test of the changes, it grew the metal in 19 of the 24 that did (RPBE in 4, and rev-vdW-DF2 in 2 if every adsorbate crowds every other), and wrongly in 3 of the 11 that didn't. It was off by 78 K (16%; +58 K) in 18 lowest reported temperatures of growth, against 47 K for guessing, and by 267 K (50%; +255 K) in 8 of decomposition, or 126 K (24%; +37 K) with graphite, against 86 K. Temperatures outside 50 to 650 °C count as those ends, and without graphite 9 of the 15 precursors didn't decompose below 650 °C. Most of the processes that grew the metal burn the ligands of Ru, Rh or Ir, and none confirms the model's growth from a chloride, or of a silicide or an aluminide.", "The model also missed our pass mark on published processes for Co, Cu, Ni, Pt, W and four nitrides, with no silicide or aluminide among them. They were listed beforehand, but the model was then changed after runs on closely related cycles, and a few weren't calculated. In rev-vdW-DF2 it grew the metal in 13 of 15 that did (7 if every adsorbate crowds every other, and 4 in RPBE), though two of those were only a Cu precursor's own decomposition. The count stayed at 13 until more of nitrogen's steps were added, which made it 14, but that came after these results had been seen, so the gain is no test. It grew the metal in just 2 of 12 more that had been set aside as poorer tests. It grew a conducting nitride in 2 of 10 that did, and only from 450 °C. Of 28 that gave an oxide, another nitride or nothing, it wrongly grew the conductor in 11 (4 with that crowding), and nothing in 14. With O₂ or O₃ as the only co-reactant, all 12 processes of Co, Cu, Ni and W really gave oxides, but it gave the metal in 7. It was off by a mean 122 K (23% of the absolute temperature; +89 K with its sign) in 11 lowest reported temperatures of growth, most of all on the nitrides, against 79 K for guessing their median. In 11 temperatures of decomposition, many only bounds and none on Cu or Ni, it was off by 264 K (51%; +264 K), or 135 K (26%; +84 K) with graphite, against 66 K. Those figures count as 650 °C the 2 that didn't grow below that, and the 7 that didn't decompose (1 with graphite).", "Against the tabulated enthalpies of 26 whole reactions of 12 precursors (halides, carbonyls and RuO₄), for each molecule of precursor, the mean absolute error was 1.57 eV (47% of the mean size) in rev-vdW-DF2, 1.59 (47%) in r²SCAN+rVV10, 1.94 (57%) in optB88-vdW and 1.76 (52%) in RPBE. Every one was too far uphill in every method, so the methods' spread doesn't show this error. VASP repeated three of them in all but RPBE, and was a further 0.05 to 0.36 eV uphill (2% to 13% of the error). In rev-vdW-DF2, 93 differences between them of over 0.3 eV (5.1 on average) were 15% off, and 95% had the right sign. So rev-vdW-DF2 missed our pass mark (0.5 eV and 15%). For 3 that burn two precursors' ligands, the mean absolute error was 5.53 eV (8.9% of the mean size) in rev-vdW-DF2, 4.46 (7.1%) in r²SCAN+rVV10, 5.67 (9.1%) in optB88-vdW and 4.88 (7.8%) in RPBE. So rev-vdW-DF2 missed our pass mark (the same).", "Against 15 barriers of small molecules on Ru, Rh, Ir and NiAl, derived from measurements (three are those of functionals that match molecular beams, one of them RPBE), the mean absolute error was 0.41 eV (46% of the mean size) in rev-vdW-DF2, 0.50 (55%) in r²SCAN+rVV10, 0.35 (39%) in optB88-vdW and 0.16 (18%) in RPBE. On average rev-vdW-DF2 put the 7 from the gas 0.56 eV (77%) too low, the 5 splittings on the surface 0.29 eV (31%) too low and the 3 recombinations 0.28 eV (22%) too high. In rev-vdW-DF2, 29 differences between them of over 0.2 eV (0.87 on average) were 58% off, and 86% had the right sign. So rev-vdW-DF2 missed our pass mark (0.2 eV and 25%, with differences under 50% off and 85% right in sign). RPBE met it. Trends between faces are barely tested. No measured case had a halogen, a precursor or a large ligand, or was on Mo or a silicide.", "Against 9 binding energies of H, O and small molecules on Ru, Rh and Ir, derived from measurements, the mean absolute error was 0.33 eV (29% of the mean size) in rev-vdW-DF2, 0.49 (43%) in r²SCAN+rVV10, 0.33 (29%) in optB88-vdW and 0.29 (25%) in RPBE. In rev-vdW-DF2, all of them were too strong. RPBE's error is mostly that of NH₃ and two alkanes, which it binds too weakly or not at all. In rev-vdW-DF2, 7 differences between them of over 0.2 eV (0.61 on average) were 25% off, and 100% had the right sign. So rev-vdW-DF2 missed our pass mark (0.2 eV and 25%, with differences under 50% off and 85% right in sign). Trends between faces are barely tested. No measured case had a halogen, a precursor or a large ligand, or was on Mo or a compound."], "this_network": {"fragments": 94, "steps": {"with a saddle": 161, "with no saddle on their lowest proposed path": 5, "with an estimated top": 2, "dropped, since a fragment of theirs falls apart by itself": 2, "left out for want of a value": 1}, "layers": 12, "left_out": ["C2H5* → CH3* + CH2*"]}, "how_steps_are_given": "Each functional's list is the reaction energy and the barrier (electronic, in eV), and log10 of the rate constant per second at 200, 300 and 400 °C. All are for the bare face, and count from reactants that lie apart, so crowding changes them. A rate is the constant times each reactant's coverage, and a landing's is for one site at its dose's pressure. The bonds and the prefactor are rev-vdW-DF2's, and the prefactor goes with the electronic barrier at 300 °C. The lists of fastest steps rank only scissions, chosen transfers and desorption, and not additions or most other reverse steps, which may be faster.", "cycle": {"simulation": "rev-vdW-DF2's at 200 °C", "outcome": "self-limited growth", "its last cycle's balance for each Ir atom, to two figures, without traces but with side reactions, which an endless supply of gas can make huge": "Ir(C2H4)2(acac)(g) + 1.1e+07 O3(g) → Ir(s) + 0.2 C2H4(g) + 8.5 CO2(g) + 0.095 CO(g) + 0.31 H2(g) + 1.6e+07 O2(g) + 6.8 H2O(g)", "route": "One closed route along that cycle's net flows, for one unit of Ir. Others run beside it, so its net reaction needn't be the balance.", "net": {"reaction": "Ir(C2H4)2(acac)(g) + 47/2 O3(g) → Ir(s) + 9 CO2(g) + 47/2 O2(g) + 15/2 H2O(g)", "electronic energy, and free energy at 200, 300 and 400 °C with each gas at 1 bar, in eV": {"rev-vdW-DF2": [-80.51, -90.79, -93.01, -95.17], "r²SCAN+rVV10": [-91.49, -101.78, -104.0, -106.16], "optB88-vdW": [-81.49, -91.78, -94.0, -96.16], "RPBE": [-83.76, -94.05, -96.27, -98.43]}, "agreement": "The functionals agree on the sign at 300 °C, where they differ by up to 10.99 eV, or 11% of its mean size.", "by_other_methods": {"about": "Enthalpy at 298 K, partly from measurement. The gases and the solid's free atoms are in each method, in Gaussians, with rev-vdW-DF2's vibrations. The atoms condense by their elements' measured enthalpies of sublimation (CRC Handbook, 2000), and a compound forms from its elements in rev-vdW-DF2. It has no spin–orbit coupling, whose lowering of a heavy atom would put deposition further downhill. No rate or simulation uses it. Against the tabulated enthalpies of 12 reductions of gaseous halides and oxides by H₂, the mean absolute error was 0.46 eV (20% of the mean size) in ωB97M-V, 0.55 (23%) in ωB97M(2) and 0.35 (15%) in CCSD(T). So ωB97M-V missed our pass mark (0.5 eV and 15%). On the 26 reactions by which the slabs' methods were checked, the mean absolute error was 0.72 eV (21% of the mean size) in ωB97M-V, 0.85 (25%) in ωB97M(2) and 0.32 (9.4%) in CCSD(T). On the 3 that burn ligands, the mean absolute error was 1.68 eV (2.7% of the mean size) in ωB97M-V, 1.68 (2.7%) in ωB97M(2) and 0.32 (2.1%) in CCSD(T) (on the 1 that gave a value). No scored case had Rh or Ir.", "enthalpy_at_25_°C_eV": {"CCSD(T)": -89.33, "ωB97M-V": -96.36, "ωB97M(2)": -95.0}}}, "doses": [{"dose": "Ir(C2H4)2(acac)", "sum": "Ir(C2H4)2(acac)(g) + 15/2 O* → Ir(s) + CO2(g) + CCO* + 13/2 H2O(g) + 2 CHC* + 2 C*", "steps": [{"step": "Ir(C2H4)2(acac)(g) → Ir(C2H4)2(acac)*", "rev-vdW-DF2": [-3.59, 0.0, 3.6, 3.6, 3.6], "r²SCAN+rVV10": [-4.29, 0.0, 3.6, 3.6, 3.6], "optB88-vdW": [-3.46, 0.0, 3.6, 3.6, 3.6], "RPBE": [-0.67, 0.0, 3.6, 2.8, 1.9]}, {"step": "Ir(C2H4)2(acac)* → Ir(CH2CH)(C2H4)(acac)* + H*, with no saddle by assumption", "note": "Many starts of Ir(C2H4)2(acac)* fell apart as they relaxed on the learned potential PET-MAD, so the simulation lets it split and rejoin with no saddle, beside any path that has one. DFT didn't test that.", "reaction_energy_eV": {"rev-vdW-DF2": -1.26, "r²SCAN+rVV10": -1.39, "optB88-vdW": -1.16, "RPBE": -1.19}}, {"step": "Ir(CH2CH)(C2H4)(acac)* → Ir(CH2CH)(acac)* + C2H4*", "note": "Its top is the highest of several saddles.", "rev-vdW-DF2": [-0.13, 6.9, 7.9, 8.7], "r²SCAN+rVV10": [-0.19, 0.64, 6.2, 7.4, 8.2], "optB88-vdW": [-0.1, 0.53, 7.3, 8.3, 9.0], "RPBE": [-0.11, 0.64, 6.1, 7.3, 8.1], "bonds_at_the_saddle": "Ir–C 2.13 Å", "log10_prefactor": 13.0}, {"step": "Ir(CH2CH)(acac)* → Ir(acac)* + CH2CH*", "rev-vdW-DF2": [-0.27, 0.72, 7.0, 8.3, 9.2], "r²SCAN+rVV10": [-0.29, 0.78, 6.4, 7.8, 8.8], "optB88-vdW": [-0.19, 0.69, 7.3, 8.6, 9.4], "RPBE": [-0.1, 0.55, 8.9, 9.8, 10.5], "bonds_at_the_saddle": "Ir–C 2.45 Å", "log10_prefactor": 14.7}, {"step": "Ir(acac)* → Ir(CH3C(O)CHC(CH2)O)* + H*", "rev-vdW-DF2": [-0.5, 0.59, 7.9, 8.8, 9.4], "r²SCAN+rVV10": [-0.65, 8.1, 9.0, 9.5], "optB88-vdW": [-0.48, 0.68, 7.0, 8.0, 8.7], "RPBE": [-0.4, 0.7, 6.7, 7.8, 8.6], "bonds_at_the_saddle": "C–H 1.44 Å", "log10_prefactor": 14.0}, {"step": "Ir(CH3C(O)CHC(CH2)O)* → Ir* + CH3C(O)CHC(CH2)O*", "rev-vdW-DF2": [0.03, 0.71, 5.3, 6.6, 7.5], "r²SCAN+rVV10": [0.0, 0.73, 5.0, 6.3, 7.3], "optB88-vdW": [0.08, 0.69, 5.4, 6.7, 7.6], "RPBE": [0.24, 0.73, 5.0, 6.3, 7.3], "bonds_at_the_saddle": "Ir–O 3.24 Å", "log10_prefactor": 12.8}, {"step": "CH3C(O)CHC(CH2)O* → CH2C(O)CHC(CH2)O* + H*", "rev-vdW-DF2": [-0.48, 0.58, 8.0, 8.9, 9.6], "r²SCAN+rVV10": [-0.62, 0.52, 8.6, 9.4, 10.0], "optB88-vdW": [-0.43, 0.65, 7.3, 8.4, 9.1], "RPBE": [-0.36, 0.66, 7.2, 8.2, 9.0], "bonds_at_the_saddle": "C–H 1.30 Å", "log10_prefactor": 14.1}, {"step": "CH2C(O)CHC(CH2)O* → CH2C(O)CHC(CH)O* + H*", "rev-vdW-DF2": [-0.07, 0.61, 7.9, 8.8, 9.5], "r²SCAN+rVV10": [-0.11, 0.63, 7.7, 8.7, 9.4], "optB88-vdW": [0.02, 0.7, 6.9, 8.0, 8.8], "RPBE": [-0.08, 0.6, 8.0, 8.9, 9.5], "bonds_at_the_saddle": "C–H 1.48 Å", "log10_prefactor": 14.2}, {"step": "CH2C(O)CHC(CH)O* → CHC(O)CHC(CH)O* + H*", "rev-vdW-DF2": [-0.12, 0.56, 8.4, 9.2, 9.8], "r²SCAN+rVV10": [-0.15, 0.59, 8.1, 9.0, 9.6], "optB88-vdW": [-0.04, 0.66, 7.4, 8.4, 9.1], "RPBE": [-0.14, 0.55, 8.6, 9.4, 9.9], "bonds_at_the_saddle": "C–H 1.48 Å", "log10_prefactor": 14.2}, {"step": "CHC(O)CHC(CH)O* → CHC(O)CC(CH)O* + H*", "note": "Its lowest proposed path had no saddle. Any further barrier is the height of a pose on that path over the lowest one.", "rev-vdW-DF2": [-0.39, 9.4, 10.3, 10.9], "r²SCAN+rVV10": [-0.35, 0.65, 8.4, 9.5, 10.3], "optB88-vdW": [-0.41, 0.55, 9.5, 10.4, 11.0], "RPBE": [-0.75, 0.19, 13.0, 13.1, 13.1], "log10_prefactor": 15.2}, {"step": "CHC(O)CC(CH)O* → CHC(O)CCO* + CH*", "rev-vdW-DF2": [-0.16, 0.84, 5.0, 6.5, 7.6], "r²SCAN+rVV10": [-0.24, 0.83, 5.1, 6.6, 7.6], "optB88-vdW": [-0.07, 0.82, 5.2, 6.7, 7.7], "RPBE": [-0.16, 0.84, 4.9, 6.5, 7.5], "bonds_at_the_saddle": "C–C 2.19 Å", "log10_prefactor": 13.9}, {"step": "CHC(O)CCO* → CHC(C)O* + CO*", "rev-vdW-DF2": [-0.79, 0.41, 9.1, 9.9, 10.4], "r²SCAN+rVV10": [-0.94, 0.37, 9.5, 10.2, 10.7], "optB88-vdW": [-0.84, 0.41, 9.2, 9.9, 10.4], "RPBE": [-0.95, 0.41, 9.1, 9.8, 10.4], "bonds_at_the_saddle": "C–C 1.88 Å", "log10_prefactor": 13.5}, {"step": "CHC(C)O* → CCO* + CH*", "rev-vdW-DF2": [-1.02, 0.78, 5.9, 7.3, 8.3], "r²SCAN+rVV10": [-1.13, 0.82, 5.5, 7.0, 8.0], "optB88-vdW": [-0.9, 0.75, 6.2, 7.6, 8.5], "RPBE": [-0.99, 0.79, 5.8, 7.2, 8.2], "bonds_at_the_saddle": "C–C 2.17 Å", "log10_prefactor": 14.2}, {"step": "C2H4* → CH2CH* + H*", "rev-vdW-DF2": [-0.41, 0.29, 11.2, 11.4, 11.5], "r²SCAN+rVV10": [0.18, 12.3, 12.3, 12.3], "optB88-vdW": [-0.24, 0.45, 9.4, 10.0, 10.3], "RPBE": [-0.2, 0.47, 9.2, 9.8, 10.2], "bonds_at_the_saddle": "C–H 1.47 Å", "log10_prefactor": 13.9}, {"step": "CH2CH* → C2H2* + H*", "times": "2", "rev-vdW-DF2": [-0.76, 0.27, 10.6, 11.0, 11.4], "r²SCAN+rVV10": [-0.83, 0.22, 11.0, 11.4, 11.7], "optB88-vdW": [-0.77, 0.27, 10.5, 11.0, 11.3], "RPBE": [-0.74, 0.26, 10.6, 11.1, 11.4], "bonds_at_the_saddle": "C–H 1.44 Å", "log10_prefactor": 13.4}, {"step": "C2H2* → CHC* + H*", "times": "2", "rev-vdW-DF2": [0.21, 0.94, 4.5, 6.1, 7.2], "r²SCAN+rVV10": [0.11, 0.92, 4.7, 6.2, 7.3], "optB88-vdW": [0.27, 1.0, 3.9, 5.6, 6.8], "RPBE": [0.26, 0.98, 4.1, 5.7, 6.9], "bonds_at_the_saddle": "C–H 1.47 Å", "log10_prefactor": 14.3}, {"step": "CH* → C* + H*", "times": "2", "rev-vdW-DF2": [0.09, 1.03, 3.5, 5.2, 6.5], "r²SCAN+rVV10": [0.01, 1.06, 3.3, 5.0, 6.3], "optB88-vdW": [0.13, 1.09, 2.9, 4.8, 6.1], "RPBE": [0.14, 1.08, 3.0, 4.8, 6.1], "bonds_at_the_saddle": "C–H 1.46 Å", "log10_prefactor": 14.3}, {"step": "Ir* → Ir(s)", "reaction_energy_eV": {"rev-vdW-DF2": -0.85, "r²SCAN+rVV10": -0.91, "optB88-vdW": -0.74, "RPBE": -0.7}}, {"step": "CO* + O* → CO2*", "rev-vdW-DF2": [0.86, 0.95, 2.3, 4.0, 5.2], "r²SCAN+rVV10": [0.84, 1.04, 1.4, 3.3, 4.6], "optB88-vdW": [0.95, 1.0, 1.4, 3.2, 4.5], "RPBE": [1.14, 1.14, -0.6, 1.6, 3.1], "bonds_at_the_saddle": "C–O 1.71 Å", "log10_prefactor": 12.4}, {"step": "CO2* → CO2(g)", "rev-vdW-DF2": [0.3, 0.3, 13.0, 13.1, 13.1], "r²SCAN+rVV10": [0.59, 0.59, 10.5, 11.6, 12.3], "optB88-vdW": [0.24, 0.24, 13.0, 13.1, 13.1], "RPBE": [-0.64, 0.0, 13.0, 13.1, 13.1], "log10_prefactor": 15.7}, {"step": "H* + O* → OH*", "times": "13", "rev-vdW-DF2": [-0.02, 0.82, 5.0, 6.5, 7.5], "r²SCAN+rVV10": [-0.02, 0.93, 3.8, 5.5, 6.7], "optB88-vdW": [-0.04, 0.86, 4.6, 6.1, 7.2], "RPBE": [-0.07, 0.84, 4.8, 6.2, 7.3], "bonds_at_the_saddle": "O–H 1.40 Å", "log10_prefactor": 13.6}, {"step": "2 OH* → H2O* + O*", "times": "13/2", "rev-vdW-DF2": [0.47, 0.47, 9.8, 10.8, 11.4], "r²SCAN+rVV10": [0.59, 0.59, 8.5, 9.7, 10.6], "optB88-vdW": [0.47, 0.47, 9.8, 10.8, 11.3], "RPBE": [0.35, 0.35, 10.9, 11.2, 11.5], "bonds_at_the_saddle": "O–H 1.22 Å, H–O 1.22 Å", "log10_prefactor": 14.9}, {"step": "H2O* → H2O(g)", "times": "13/2", "rev-vdW-DF2": [0.56, 0.56, 9.5, 10.3, 10.9], "r²SCAN+rVV10": [0.72, 0.72, 7.8, 9.0, 9.7], "optB88-vdW": [0.56, 0.56, 9.5, 10.3, 10.9], "RPBE": [0.14, 0.14, 13.0, 13.1, 13.1], "log10_prefactor": 15.3}]}, {"dose": "O3", "sum": "47/2 O3(g) + CCO* + 2 CHC* + 2 C* → 8 CO2(g) + 47/2 O2(g) + H2O(g) + 15/2 O*", "steps": [{"step": "O3(g) → O2* + O*", "times": "47/2", "note": "No minimum was found for O3*, whose pieces stand for it.", "rev-vdW-DF2": [-5.43, 0.0, 5.1, 5.0, 5.0], "r²SCAN+rVV10": [-5.93, 0.0, 5.1, 5.0, 5.0], "optB88-vdW": [-5.52, 0.0, 5.1, 5.0, 5.0], "RPBE": [-4.49, 0.0, 5.1, 5.0, 5.0]}, {"step": "CCO* → CO* + C*", "rev-vdW-DF2": [-0.96, 0.61, 6.7, 7.8, 8.5], "r²SCAN+rVV10": [-1.12, 0.61, 6.7, 7.8, 8.5], "optB88-vdW": [-0.95, 0.65, 6.3, 7.4, 8.2], "RPBE": [-1.0, 0.6, 6.8, 7.8, 8.5], "bonds_at_the_saddle": "C–C 1.79 Å", "log10_prefactor": 13.1}, {"step": "O2* → O2(g)", "times": "47/2", "rev-vdW-DF2": [2.0, 2.0, -4.0, -0.4, 2.1], "r²SCAN+rVV10": [1.94, 1.94, -3.5, 0.0, 2.5], "optB88-vdW": [2.02, 2.02, -4.3, -0.6, 1.9], "RPBE": [1.32, 1.32, 3.2, 5.5, 7.1], "log10_prefactor": 17.1}, {"step": "CHC* + O* → CHCO*", "times": "2", "rev-vdW-DF2": [0.01, 1.58, -3.9, -1.0, 1.1], "r²SCAN+rVV10": [0.12, 1.69, -5.1, -1.9, 0.3], "optB88-vdW": [-0.01, 1.53, -3.4, -0.5, 1.5], "RPBE": [-0.21, 1.57, -3.9, -0.9, 1.1], "bonds_at_the_saddle": "C–O 1.89 Å", "log10_prefactor": 12.9}, {"step": "CHCO* + O* → CHC(O)O*", "times": "2", "note": "Its lowest proposed path had no saddle. Any further barrier is the height of a pose on that path over the lowest one.", "rev-vdW-DF2": [-0.08, 0.49, 8.3, 9.3, 10.1], "r²SCAN+rVV10": [-0.13, 0.49, 8.3, 9.3, 10.1], "optB88-vdW": [-0.1, 0.43, 8.9, 9.8, 10.5], "RPBE": [-0.11, 0.45, 8.7, 9.7, 10.4], "log10_prefactor": 13.6}, {"step": "CHC(O)O* + O* → CC(O)O* + OH*", "times": "2", "rev-vdW-DF2": [0.2, 0.73, 6.4, 7.6, 8.4], "r²SCAN+rVV10": [0.21, 0.77, 6.0, 7.2, 8.0], "optB88-vdW": [0.29, 0.79, 5.8, 7.0, 7.9], "RPBE": [0.06, 0.81, 5.5, 6.8, 7.7], "bonds_at_the_saddle": "C–H 1.38 Å, H–O 1.26 Å", "log10_prefactor": 14.0}, {"step": "CC(O)O* → CO2* + C*", "times": "2", "rev-vdW-DF2": [-0.49, 0.61, 7.7, 8.8, 9.6], "r²SCAN+rVV10": [-0.72, 0.63, 7.5, 8.6, 9.4], "optB88-vdW": [-0.42, 0.59, 7.9, 8.9, 9.7], "RPBE": [-0.15, 0.55, 8.3, 9.3, 10.0], "bonds_at_the_saddle": "C–C 2.05 Å", "log10_prefactor": 14.1}, {"step": "2 OH* → H2O* + O*", "values": "as above"}, {"step": "H2O* → H2O(g)", "values": "as above"}, {"step": "C* + O* → CO*", "times": "5", "rev-vdW-DF2": [-0.7, 1.42, -2.4, 0.2, 2.1], "r²SCAN+rVV10": [-0.64, 1.54, -3.7, -0.9, 1.2], "optB88-vdW": [-0.81, 1.34, -1.6, 0.9, 2.7], "RPBE": [-1.04, 1.44, -2.6, 0.1, 2.0], "bonds_at_the_saddle": "C–O 2.00 Å", "log10_prefactor": 12.7}, {"step": "CO* + O* → CO2*", "times": "6", "values": "as above"}, {"step": "CO2* → CO2(g)", "times": "8", "values": "as above"}]}]}, "competing_reactions": {"fastest_steps_of_each_reactant_and_ligand": {"Ir(C2H4)2(acac)*": [{"step": "Ir(C2H4)2(acac)* → Ir(CH2CH)(C2H4)(acac)* + H*, with no saddle by assumption", "values": "as above"}, {"step": "Ir(C2H4)2(acac)* → Ir(C2H4)(acac)* + C2H4*", "rev-vdW-DF2": [-1.24, 0.16, 11.7, 12.0, 12.2], "r²SCAN+rVV10": [-1.31, 0.19, 11.3, 11.7, 12.0], "optB88-vdW": [-1.21, 0.15, 11.8, 12.1, 12.3], "RPBE": [-1.39, 0.16, 11.7, 12.0, 12.2], "bonds_at_the_saddle": "Ir–C 2.31 Å", "log10_prefactor": 13.4}, {"step": "Ir(C2H4)2(acac)* → Ir(C2H4)2* + acac*", "note": "Its top is the highest of several saddles.", "rev-vdW-DF2": [-1.17, 0.28, 10.8, 11.3, 11.6], "r²SCAN+rVV10": [-1.24, 0.29, 10.7, 11.2, 11.5], "optB88-vdW": [-1.1, 0.28, 10.9, 11.3, 11.7], "RPBE": [-1.34, 0.21, 11.5, 11.9, 12.1], "bonds_at_the_saddle": "Ir–O 2.42 Å", "log10_prefactor": 13.7}, {"step": "Ir(C2H4)2(acac)* → Ir(C2H4)2(acac)(g)", "rev-vdW-DF2": [3.59, 3.59, -18.5, -11.7, -7.1], "r²SCAN+rVV10": [4.29, 4.29, -25.9, -17.9, -12.3], "optB88-vdW": [3.46, 3.46, -17.1, -10.6, -6.1], "RPBE": [0.67, 0.67, 12.6, 13.1, 13.1], "log10_prefactor": 19.8}], "C2H4*": [{"step": "C2H4* → CH2CH* + H*", "values": "as above"}, {"step": "C2H4* + O* → CH2CH* + OH*", "rev-vdW-DF2": [-0.43, 0.93, 3.7, 5.2, 6.3], "r²SCAN+rVV10": [-0.58, 0.89, 4.1, 5.5, 6.5], "optB88-vdW": [-0.28, 1.02, 2.7, 4.4, 5.6], "RPBE": [-0.28, 1.07, 2.2, 4.0, 5.2], "bonds_at_the_saddle": "C–H 1.38 Å, H–O 1.23 Å", "log10_prefactor": 13.4}, {"step": "C2H4* → 2 CH2*", "rev-vdW-DF2": [-0.02, 1.13, 1.7, 3.7, 5.1], "r²SCAN+rVV10": [-0.1, 1.11, 2.0, 3.9, 5.3], "optB88-vdW": [0.02, 1.21, 1.0, 3.1, 4.6], "RPBE": [0.04, 1.25, 0.5, 2.7, 4.2], "bonds_at_the_saddle": "C–C 1.98 Å", "log10_prefactor": 13.7}, {"step": "C2H4* → C2H4(g)", "rev-vdW-DF2": [1.68, 1.68, -0.7, 2.3, 4.4], "r²SCAN+rVV10": [1.92, 1.92, -3.2, 0.2, 2.6], "optB88-vdW": [1.63, 1.63, -0.1, 2.8, 4.8], "RPBE": [0.92, 0.92, 7.4, 9.0, 10.1], "log10_prefactor": 17.1}], "acac*": [{"step": "acac* → CH3C(CH)O* + CH3CO*", "rev-vdW-DF2": [-0.74, 0.41, 9.0, 9.8, 10.3], "r²SCAN+rVV10": [-0.91, 0.4, 9.1, 9.8, 10.4], "optB88-vdW": [-0.71, 0.41, 9.0, 9.7, 10.3], "RPBE": [-0.7, 0.35, 9.7, 10.3, 10.8], "bonds_at_the_saddle": "C–C 1.95 Å", "log10_prefactor": 13.4}, {"step": "acac* → CH3C(O)CHC(CH2)O* + H*", "rev-vdW-DF2": [-0.56, 0.52, 7.8, 8.6, 9.1], "r²SCAN+rVV10": [-0.78, 0.38, 9.3, 9.8, 10.2], "optB88-vdW": [-0.48, 0.62, 6.8, 7.7, 8.4], "RPBE": [-0.16, 0.88, 4.0, 5.4, 6.4], "bonds_at_the_saddle": "C–H 1.34 Å", "log10_prefactor": 13.1}, {"step": "acac* + O* → CH3C(O)CHC(CH2)O* + OH*", "rev-vdW-DF2": [-0.58, 0.87, 4.3, 5.7, 6.7], "r²SCAN+rVV10": [-0.8, 0.94, 3.6, 5.1, 6.2], "optB88-vdW": [-0.51, 0.86, 4.4, 5.8, 6.8], "RPBE": [-0.23, 0.92, 3.8, 5.3, 6.3], "bonds_at_the_saddle": "C–H 1.40 Å, H–O 1.20 Å", "log10_prefactor": 13.4}]}, "the_precursor_alone": {"about": "One dose and purge of the precursor on the clean face at 400 °C, in rev-vdW-DF2's simulation.", "gases_given_off_less_taken_up_per_nm2": {"H2(g)": 8.4, "CO(g)": 1.9, "Ir(C2H4)2(acac)(g)": -1.4, "H2O(g)": 0.4, "C2H4(g)": 0.35, "C2H2(g)": 0.34, "CO2(g)": 0.26}, "left_on_each_nm2": {"C*": 4.3, "CHC*": 1.7, "C2*": 0.75}, "doubt": "For its gases to leave at 400 °C, the model's crowding has to weaken their binding: C2H2's by at least 1.2 eV. On a real face they may stay, or react in another way.", "one_of_its_routes": "Ir(C2H4)2(acac)(g) → Ir(s) + 2 CO(g) + 13/2 H2(g) + 2 CHC* + 3 C*", "steps": [{"step": "Ir(C2H4)2(acac)(g) → Ir(C2H4)2(acac)*", "values": "as above"}, {"step": "Ir(C2H4)2(acac)* → Ir(CH2CH)(C2H4)(acac)* + H*, with no saddle by assumption", "values": "as above"}, {"step": "Ir(CH2CH)(C2H4)(acac)* → Ir(CH2CH)(acac)* + C2H4*", "values": "as above"}, {"step": "Ir(CH2CH)(acac)* → Ir(acac)* + CH2CH*", "values": "as above"}, {"step": "Ir(acac)* → Ir(CH3C(O)CHC(CH2)O)* + H*", "values": "as above"}, {"step": "Ir(CH3C(O)CHC(CH2)O)* → Ir* + CH3C(O)CHC(CH2)O*", "values": "as above"}, {"step": "CH3C(O)CHC(CH2)O* → CH2C(O)CHC(CH2)O* + H*", "values": "as above"}, {"step": "CH2C(O)CHC(CH2)O* → CH2C(O)CHC(CH)O* + H*", "values": "as above"}, {"step": "CH2C(O)CHC(CH)O* → CHC(O)CHC(CH)O* + H*", "values": "as above"}, {"step": "CHC(O)CHC(CH)O* → CHC(O)CC(CH)O* + H*", "values": "as above"}, {"step": "CHC(O)CC(CH)O* → CHC(O)CCO* + CH*", "values": "as above"}, {"step": "CHC(O)CCO* → CHC(C)O* + CO*", "values": "as above"}, {"step": "CHC(C)O* → CCO* + CH*", "values": "as above"}, {"step": "C2H4* → CH2CH* + H*", "values": "as above"}, {"step": "CH2CH* → C2H2* + H*", "times": "2", "values": "as above"}, {"step": "CCO* → CO* + C*", "values": "as above"}, {"step": "C2H2* → CHC* + H*", "times": "2", "values": "as above"}, {"step": "CO* → CO(g)", "times": "2", "rev-vdW-DF2": [2.24, 2.24, -7.5, -3.5, -0.7], "r²SCAN+rVV10": [2.48, 2.48, -10.0, -5.6, -2.5], "optB88-vdW": [2.2, 2.2, -7.1, -3.2, -0.4], "RPBE": [1.87, 1.87, -3.6, -0.3, 2.0], "log10_prefactor": 16.2}, {"step": "CH* → C* + H*", "times": "2", "values": "as above"}, {"step": "2 H* → H2*, with no saddle by assumption", "times": "13/2", "note": "Many starts of H2* fell apart as they relaxed on the learned potential PET-MAD, so the simulation lets it split and rejoin with no saddle, beside any path that has one. DFT didn't test that.", "reaction_energy_eV": {"rev-vdW-DF2": 1.24, "r²SCAN+rVV10": 1.51, "optB88-vdW": 1.13, "RPBE": 1.04}}, {"step": "H2* → H2(g)", "times": "13/2", "rev-vdW-DF2": [0.05, 0.05, 11.7, 11.6, 11.6], "r²SCAN+rVV10": [0.07, 0.07, 11.5, 11.5, 11.4], "optB88-vdW": [0.06, 0.06, 11.5, 11.5, 11.5], "RPBE": [-0.03, 0.0, 12.6, 12.3, 12.2], "log10_prefactor": 12.1}, {"step": "Ir* → Ir(s)", "values": "as above"}]}, "by_thermodynamics": {"about": "Each reactant's most favourable overall reaction by itself or with the film, whatever its rate, among the calculated solids and this network's gases, by rev-vdW-DF2's free energy at 300 °C.", "Ir(C2H4)2(acac)": {"reaction": "Ir(C2H4)2(acac)(g) → Ir(s) + 17/4 C(s) + CO2(g) + 15/4 CH4(g)", "electronic energy, and free energy at 200, 300 and 400 °C with each gas at 1 bar, in eV": {"rev-vdW-DF2": [-4.35, -6.82, -7.28, -7.73], "r²SCAN+rVV10": [-4.37, -6.84, -7.31, -7.76], "optB88-vdW": [-4.28, -6.75, -7.21, -7.66], "RPBE": [-4.21, -6.68, -7.14, -7.59]}, "agreement": "The functionals agree on the sign at 300 °C, where they differ by up to 0.17 eV, or 2% of its mean size."}, "O3": {"reaction": "3/2 Ir(s) + O3(g) → 3/2 IrO2(s)", "electronic energy, and free energy at 200, 300 and 400 °C with each gas at 1 bar, in eV": {"rev-vdW-DF2": [-5.52, -4.38, -4.16, -3.93], "r²SCAN+rVV10": [-6.27, -5.12, -4.9, -4.68], "optB88-vdW": [-5.96, -4.81, -4.59, -4.37], "RPBE": [-4.19, -3.04, -2.82, -2.6]}, "agreement": "The functionals agree on the sign at 300 °C, where they differ by up to 2.08 eV, or 51% of its mean size."}}, "decomposition_in_the_gas": {"method": "Single points in Gaussian bases in our DFT code, on PBE0-D3(BJ) structures, for the single steps that a search with the learned potential OrbMol-v2 found likeliest. Saddles have transition-state theory's rates, and bonds that break without one a ceiling, from rejoining at every collision. The rates are for 10 Pa of the vapour in 100 Pa of N2, and are forward ones alone, so less is lost where the products rejoin. Surfaces, chains and routes of several steps aren't counted, and can be far faster. Against 5 measured rates of silanes' and aluminium alkyls' eliminations at high pressure, the rates were off by a mean factor of 18.1 in ωB97M-V, 19.8 in PBE0-D3(BJ) and 86.0 in r²SCAN-D4. As free-energy barriers, in ωB97M-V, 8 differences between them of over 0.2 eV (0.68 on average) were 29% off, and 100% had the right sign. So ωB97M-V missed our pass mark (tenfold, with differences under 50% off and 85% right in sign). No transition metal's rate was checked, nor the slowing at low pressure. These rates aren't in the simulation.", "Ir(C2H4)2(acac)": {"no_result": "It isn't given here."}, "O3": {"fastest_at_400_°C": "O3 → O2 + O", "log10 of a ceiling on the calculated channels' forward rate per second at 200, 300 and 400 °C": {"ωB97M-V": [0.5, 1.8, 2.7], "PBE0-D3(BJ)": [0.5, 1.8, 2.7], "r²SCAN-D4": [-1.4, 0.2, 1.4], "ωB97M(2)": [0.3, 1.6, 2.5], "CCSD(T)": [-1.6, 0.1, 1.3]}}}}, "simulated_growth": {"about": "Simulated every 25 °C. Growth is the metal's atoms a nm² in the last cycle, and counts from 0.15. It's unlimited, as in chemical vapour deposition, if it's over 30 or if a dose of the precursor by itself still deposits over a quarter as much after 200 to 1,900 s of it, on the shared steps, which lack any traps or routes that this cycle's add. That deposit may then still be changing, by tenfold or more. What one reactant deposits otherwise is named at about that share, and etching is a net loss of the metal. Such rates assume an endless supply of gas. Self-limited growth needn't be saturated, since the cycle may clear the residues that stop a reactant by itself. A window is where growth is self-limited, the metal's share of the deposit is within 9 at.% of the film's, the precursor doesn't go on depositing with its residues, and no foreign solid is named. One is named only if it's favoured at the end of every dose (in unlimited growth, of the precursor's), among the elements and the incomplete set of compounds, nearly all binary, that were calculated. The face also has to hold over one atom a nm² of each of its foreign elements, even if only in whole ligands, so a solid may be favoured within a window too. Of several, the one that gains most for each of its atoms is named, though another may be more stable. Where the cycles swing, and no solid passes that test in all of them, one that passes it in over half of them is named. All four functionals put every checked deposition from a halide, a carbonyl or RuO4 too far uphill, by about half of its enthalpy's mean size, so a lack of growth, or etching, may be false even where they agree.", "doubt": "As the precursor lands, a ligand already lets go of much of its hold on the metal, so its binding includes that, and its first barriers aren't those of the whole molecule. Whether a search finds such a form is partly chance, and can make similar precursors' binding differ by over 2 eV. The precursor's carbon has no sink in the model's main runs, so any that stays shuts the face, and limits the growth by assumption. A lack of deposition by the precursor alone, or a window's upper end, is therefore no sign that it's stable. In the other limit, if its carbon can also become graphite with no barrier, which may be too easy, the precursor alone first goes on depositing at 175 °C in rev-vdW-DF2. Only bare C atoms and chains become graphite, so any other fragments can jam the face, and delay that by over 100 K. IrO2 or IrO3 leaves as fast as its vapour pressure in the model allows at 325 to 650 °C in rev-vdW-DF2; 500 to 650 °C in r²SCAN+rVV10; 350 to 650 °C in optB88-vdW. That rate is an upper bound, and the pressure can be several powers of ten off, so any etching, onset or end of growth there is unsure. Up to 400 °C the film is etched as IrO3 in only some functionals (400 °C in rev-vdW-DF2; 50 to 400 °C in RPBE), so that may be their error. At 50 °C that gas's vapour pressure is about 1e-21 Pa in rev-vdW-DF2, 1e-30 Pa in r²SCAN+rVV10, 1e-22 Pa in optB88-vdW and 1e2 Pa in RPBE.", "rev-vdW-DF2": {"outcomes": {"50 to 350 °C": "self-limited growth", "375 °C": "no growth of Ir", "400 to 650 °C": "etching"}, "°C": [100, 150, 200, 250, 300, 350, 400], "Ir in a cycle": [1.8, 1.7, 1.6, 1.6, 1.6, 1.2, -5.1], "Ir from the precursor alone, with no sink for its carbon": [0, 0, 0, 0, 0, 0, 0], "Ir from the precursor alone, if its residues can form solids, and its carbon graphite, with no barrier": [0, 0.046, 5.9, 26, 160, 2000, 14000], "C left in broken ligands by its first dose": [13, 13, 12, 10, 10, 10, 9.3]}, "r²SCAN+rVV10": {"outcomes": {"50 to 75 °C": "no growth of Ir, with solid IrO2 favoured", "100 to 550 °C": "self-limited growth", "575 to 650 °C": "etching"}, "°C": [100, 150, 200, 250, 300, 350, 400], "Ir in a cycle": [1.6, 1.7, 1.7, 1.6, 1.6, 1.6, 1.6], "Ir from the precursor alone, with no sink for its carbon": [0, 0, 0, 0, 0, 0, 0], "Ir from the precursor alone, if its residues can form solids, and its carbon graphite, with no barrier": [0, 0.044, 0.81, 10, 25, 170, 2200], "C left in broken ligands by its first dose": [14, 14, 14, 12, 10, 10, 10], "at_75_°C_where_the_cycles_give_no_growth": {"left_on_each_nm2": {"O*": 13, "OC(O)CC(O)O*": 2.8, "CHCHO*": 1.4, "CC(O)CC(O)O*": 0.39}}}, "optB88-vdW": {"outcomes": {"50 °C": "no growth of Ir, with solid IrO2 favoured", "75 to 375 °C": "self-limited growth", "400 °C": "no growth of Ir", "425 to 650 °C": "etching"}, "°C": [100, 150, 200, 250, 300, 350, 400], "Ir in a cycle": [2.1, 2.3, 2.1, 2.0, 2.1, 2.0, -0.11], "Ir from the precursor alone, with no sink for its carbon": [0, 0, 0, 0, 0, 0, 0], "Ir from the precursor alone, if its residues can form solids, and its carbon graphite, with no barrier": [0, 0.019, 5.1, 14, 26, 250, 2800], "C left in broken ligands by its first dose": [12, 12, 11, 11, 11, 11, 9.0], "at_50_°C_where_the_cycles_give_no_growth": {"left_on_each_nm2": {"O*": 13, "OC(O)CC(O)O*": 1.8, "CH3C(O)O*": 0.83, "CH3CO*": 0.78}, "most_limiting_step": "OC(O)CC(O)O* → CC(O)O* + CO2*, in the dose and purge of Ir(C2H4)2(acac). Its barrier on the bare face is 1.17 eV. Made ten times faster both ways, it raises the growth a few cycles later from 0.11 to 0.27, the most of 40 tried that pile up no residue. Over the last 20 of 200 more cycles the mean growth is 0.24 with that haste, and 0.12 without."}}, "RPBE": {"outcomes": {"50 to 650 °C": "etching"}, "°C": [100, 150, 200, 250, 300, 350, 400], "Ir in a cycle": [-1500, -16000000, -15000000, -14000000, -12000000, -11000000, -10000000], "Ir from the precursor alone, with no sink for its carbon": [0, 0, 0, 0, 0, 0, 0], "Ir from the precursor alone, if its residues can form solids, and its carbon graphite, with no barrier": [0, 0.02, 0.11, 0.076, 0.051, 0.039, 0.033], "C left in broken ligands by its first dose": [8.3, 7.5, 7.1, 6.2, 5.0, 3.8, 3.6]}, "rev-vdW-DF2, if every adsorbate crowds every other": {"50 to 150 °C": "no growth of Ir, with solid C favoured", "175 to 225 °C": "self-limited growth, with solid C favoured", "250 to 375 °C": "self-limited growth", "400 to 650 °C": "etching"}}, "one_simulated_cycle": {"about": "Cycle 3 of rev-vdW-DF2's simulation at 200 °C, on each nm². Only the largest amounts are given.", "doses": [{"dose": "Ir(C2H4)2(acac)", "gases_given_off_less_taken_up": {"H2O(g)": 9.5, "CO2(g)": 3.1, "Ir(C2H4)2(acac)(g)": -1.6, "H2(g)": 0.51, "C2H4(g)": 0.33, "CO(g)": 0.15}, "left_after_its_purge": {"C*": 3.3, "CHC*": 2.8, "CCO*": 0.78, "H*": 0.071, "CHCCH*": 0.064, "C2H2*": 0.06}}, {"dose": "O3", "gases_given_off_less_taken_up": {"O2(g)": 26000000, "O3(g)": -18000000, "CO2(g)": 11, "H2O(g)": 1.5}, "left_after_its_purge": {"O*": 13}}]}, "simulated_window_up_to_400_°C": {"rev-vdW-DF2": "50 to 350 °C", "r²SCAN+rVV10": "100 to 400 °C", "optB88-vdW": "75 to 375 °C", "RPBE": "none", "agreement": "The functionals disagree on whether there is one.", "rev-vdW-DF2, if every adsorbate crowds every other": "250 to 375 °C", "rev-vdW-DF2, if the steps whose tops weren't found have no barrier": "50 to 350 °C", "what the precursor's own deposition leaves of each window if its carbon can also become graphite with no barrier": {"rev-vdW-DF2": "50 to 150 °C", "r²SCAN+rVV10": "100 to 175 °C", "optB88-vdW": "75 to 150 °C"}, "caveat": "Within rev-vdW-DF2's window, a long dose of the precursor by itself favours solid C. It might go on decomposing on that solid, which the model can't show, so a real window may end far lower.", "solids_within_a_cycle": "At 200 °C rev-vdW-DF2 favours solid C after Ir(C2H4)2(acac), by 1.00 eV an atom; and IrO2 after O3, by 0.51 eV an atom. The model keeps such atoms on top, for another dose to remove, so a real film may be less pure, or that solid."}}